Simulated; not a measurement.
{"formula": "SmBO3", "space_group": "P-1", "property": "electronic permittivity and Born charges", "method": {"name": "HSE06 perturbation theory, with the ions held, on the structure from r²SCAN", "program": "our DFT code", "known_error": "In our tests of HSE06 on 19 crystals without moments, the electronic permittivity was typically 2% from the measured one, and at worst 35% too low, but no tested crystal had 4f in the core."}, "notes": ["The indices and the reflectance, at normal incidence, hold well below the gap and above the vibrations, and the polarisability is by Clausius and Mossotti's relation. A single permittivity is a mean over directions, and the single index and the reflectance follow from the mean electronic permittivity. The principal indices are listed lowest first, and the birefringence is their spread.", "Tensors have x along a and y in the plane of a and b, and a Born tensor is that of the atom at its site's listed position, with a row for each direction of the field. An element's sites are numbered in the structure's order.", "The structure's stability wasn't tested in HSE06.", "The remaining notes are on the crystal's structure and ground state.", "A measured crystal that otherwise matches it is reported with a distortion to a lower symmetry, which the calculated one lacks.", "A real form can lie above another if it is made at high pressure or temperature. DFT can also misrank two forms, as r²SCAN puts rutile above anatase, and hcp Co above bcc.", "Sm is calculated as trivalent, with its 4f electrons held in the core, so their moment and levels are left out. Its PAW file is pslibrary's, regenerated with an added f projector that was set by agreement with VASP.", "Sm's empty 4f level may really lie below the conduction band, and narrow the gap.", "The gap in r²SCAN is usually too narrow, unless a real 4f level lies inside it."], "caution": "The crystal's structure or ground state is in some doubt; see the notes after the results.", "structure": {"cell": {"a": 6.234, "b": 6.487, "c": 6.492, "alpha": 93.09, "beta": 107.91, "gamma": 107.44}, "sites": [["Sm", "2i", 0.0589, 0.3455, 0.271], ["Sm", "2i", 0.4377, 0.2178, 0.8133], ["B", "2i", 0.0228, 0.7861, 0.2405], ["B", "2i", 0.4905, 0.2712, 0.2763], ["O", "2i", 0.0304, 0.0261, 0.7706], ["O", "2i", 0.0891, 0.3636, 0.6464], ["O", "2i", 0.1499, 0.717, 0.1281], ["O", "2i", 0.3752, 0.3845, 0.1279], ["O", "2i", 0.3781, 0.8343, 0.7971], ["O", "2i", 0.4541, 0.2661, 0.4708]], "relaxed_in": "r²SCAN", "starting_structure": "a measured one from the Crystallography Open Database"}, "values": {"electronic_permittivity": 3.29, "refractive_index": 1.81, "principal_refractive_indices": [1.743, 1.834, 1.864], "birefringence": 0.121, "reflectance_below_the_gap": 0.084, "electronic_polarisability_Å3_per_formula_unit": 6.08, "electronic_permittivity_tensor": [[3.38, -0.1, -0.15], [-0.1, 3.27, -0.11], [-0.15, -0.11, 3.22]], "born_charges_e": [{"site": "Sm1", "mean": 3.92, "tensor": [[3.95, -0.11, -0.14], [-0.16, 4.08, -0.07], [-0.06, -0.04, 3.74]]}, {"site": "Sm2", "mean": 3.93, "tensor": [[4.02, 0.11, -0.12], [0.17, 3.81, -0.19], [-0.17, -0.25, 3.96]]}, {"site": "B1", "mean": 2.24, "tensor": [[2.48, -0.58, -0.87], [-0.53, 2.7, -0.4], [-0.9, -0.43, 1.54]]}, {"site": "B2", "mean": 2.2, "tensor": [[2.44, -0.77, -0.68], [-0.81, 1.54, -0.48], [-0.72, -0.5, 2.61]]}, {"site": "O1", "mean": -2.04, "tensor": [[-1.94, 0.38, -0.02], [0.39, -3.11, -0.08], [-0.02, -0.06, -1.06]]}, {"site": "O2", "mean": -2.06, "tensor": [[-1.97, 0.14, 0.41], [0.1, -2.16, 0.52], [0.46, 0.53, -2.06]]}, {"site": "O3", "mean": -2.07, "tensor": [[-2.66, 0.16, 0.44], [0.16, -1.61, 0.11], [0.35, 0.06, -1.95]]}, {"site": "O4", "mean": -2.05, "tensor": [[-2.07, 0.29, 0.2], [0.25, -1.98, 0.27], [0.19, 0.31, -2.1]]}, {"site": "O5", "mean": -2.04, "tensor": [[-2.4, 0.46, 0.2], [0.5, -2.03, -0.04], [0.29, -0.08, -1.69]]}, {"site": "O6", "mean": -2.02, "tensor": [[-1.84, -0.08, 0.57], [-0.06, -1.24, 0.37], [0.59, 0.47, -2.99]]}]}, "ground_state": {"method": "r²SCAN", "program": "our DFT code", "energy_above_hull_meV_per_atom": 10, "magnetic_order_without_4f_moments": "none"}, "notes_on_the_results": {"notes": ["The remaining notes are on the crystal's structure and ground state.", "The crystal's relaxation began in space group P1 with 20 atoms in the primitive cell, and ended within 0.03 Å of the higher symmetry of space group P-1.", "The crystal lies 10 meV per atom above another structure of this formula, one built by analogy with a form of GdBO₃, in space group C2/c."]}, "run_times": {"this_property": ["Our DFT code, HSE06 single point (20 atoms, 18 k-points): 1.8 min on 16 vCPUs (Intel Xeon).", "Our DFT code, HSE06 DFPT permittivity and Born charges with their ground state (20 atoms, 18 k-points): 4.8 min on 16 vCPUs (Intel Xeon).", "Together these used 1.8 vCPU-hours."]}}